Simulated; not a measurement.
{"formula": "SrMnIrO6", "space_group": "P312", "property": "vacancy", "of": {"defect": "Mn vacancy", "charge": 0}, "method": {"name": "r²SCAN+U (U = 1.7 eV on Mn) supercell, relaxed in a fixed cell", "program": "dft", "known_error": ""}, "notes": ["It is in an antiferromagnetic supercell of 72 atoms that repeats every 10.2 Å.", "With a U, the energy of elemental Mn has a shift that is fitted to measured formation enthalpies.", "In the compound the chemical potential of Mn is at most its element's, and wherever it is lower, the vacancy costs less by as much.", "Only the neutral defect was calculated, though in a crystal with a gap a charged one may cost less.", "The values leave out spin–orbit coupling.", "The remaining notes are on the crystal's structure and ground state.", "The magnetic orders were compared without spin–orbit coupling, which is strong on Ir, and can change which is lowest.", "r²SCAN+U can choose the wrong magnetic order, or give one to a crystal that really has none."], "caution": "The crystal's structure or ground state is in some doubt; see the notes after the results.", "structure": {"cell": {"a": 5.08, "c": 5.366}, "sites": [["Sr", "1a", 0, 0, 0], ["Mn", "1d", "1/3", "2/3", 0.5], ["Ir", "1f", "2/3", "1/3", 0.5], ["O", "6l", 0.0045, 0.379, 0.6961]], "relaxed_in": "r²SCAN+U (U = 1.7 eV on Mn)", "starting_structure": "a calculated one from the Alexandria database"}, "values": {"formation_energy_with_its_atom_put_in_its_element_eV": 7.98, "element_as": "Mn's fitted energy", "change_of_net_moment_muB": 1.0}, "ground_state": {"method": "r²SCAN+U", "program": "dft", "energy_above_hull_meV_per_atom": 0, "magnetic_order": "antiferromagnetic"}, "notes_on_the_results": {"notes": ["Relaxing moves the nearest atoms: 6 O by 0.27 Å outwards.", "The crystal's gap in r²SCAN+U is 0.63 eV, and the vacancy leaves 1.0 empty states in it, about 0.4 eV above the valence band, and 1.0 holes in the valence band or near it.", "If Mn's charge in the crystal is +4, as was assumed, its vacancy leaves four holes. A U can hold them on single atoms, so relaxations were started with them on chosen atoms, and with none chosen. In the lowest, no single atom with a U takes up much of them. Every start ended in that state. No start put a lone hole on a single anion. Other placements may be lower.", "A learned potential (PET-OMat) gave DFT its first guess. It also pushed the atoms around this vacancy to look for other minima, and the lowest that it reached in that way led DFT to the same energy as another starting structure. Three further starting structures for DFT had a new bond between two of the vacancy's anions, or one anion moved into the empty site. Those gave no clearly lower form. Also relaxed: the same site from a starting structure with bonded anions, 0.42 eV higher (its largest move is O's 1.32 Å, its shortest new contact is O–O at 1.31 Å and its highest filled level lies about 0.2 eV above the valence band); the same site from a starting structure with bonded anions, 0.96 eV higher (its largest move is O's 0.99 Å and its shortest new contact is O–O at 1.42 Å).", "The remaining notes are on the crystal's structure and ground state.", "The crystal has moments on Ir, which has no U, and in our tests on such compounds the gap in r²SCAN+U was typically a third of HSE06's."]}, "run_times": {"this_property": ["The learned potential PET-OMat, relaxations of a supercell with a vacancy (71 atoms, 1 defect position): 88 s on 16 vCPUs (AMD EPYC).", "r²SCAN+U relaxation in a fixed cell, 16 runs (12 k-points, spin-polarised): from 41 s (72 atoms, 5 steps) to 5.7 min (71 atoms, 13 steps) on 16 vCPUs (AMD EPYC), summing to 47 min.", "r²SCAN+U single point (18 atoms, 48 k-points, spin-polarised): 14 s on 4 vCPUs (AMD EPYC).", "r²SCAN+U single point, 2 runs (spin-polarised): 7 s (18 atoms, 256 k-points) and 91 s (71 atoms, 4×4×4 k-mesh) on 16 vCPUs (AMD EPYC).", "Together these used 13 vCPU-hours.", "Its runs, timed or not, include those on the perfect crystal, but not any shared ones behind its element's energy."]}}